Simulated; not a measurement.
{"formula": "ZrW2O8", "space_group": "P2_13", "property": "thermal expansion", "method": {"name": "the quasi-harmonic approximation to first order (Grüneisen's relation), by finite displacements in r²SCAN", "program": "The DFT code for the forces and stresses, with our own scripts for the phonons and their sums", "known_error": "In our test of r²SCAN on 31 insulators without moments, mostly simple and all bonded in three dimensions, which left out unsettled results, the mean coefficient near 300 K was typically 9% from the measured one, and nine in ten were within 20%."}, "notes": ["The values leave out spin–orbit coupling.", "The remaining notes are on the crystal's structure and ground state.", "In a wide-gap oxide of Ti, V, Nb, Ta, Mo or W, the gap in r²SCAN is typically 0 to 15% below the measured edge of absorption, by our tests."], "caution": "The crystal's structure or ground state is in some doubt; see the notes after the results.", "structure": {"cell": {"a": 9.209}, "sites": [["Zr", "4a", 0.2516, 0.2516, 0.2516], ["W", "4a", 0.5913, 0.5913, 0.5913], ["W", "4a", 0.8497, 0.8497, 0.8497], ["O", "4a", 0.484, 0.484, 0.484], ["O", "4a", 0.7409, 0.7409, 0.7409], ["O", "12b", 0.036, 0.8064, 0.8166], ["O", "12b", 0.0441, 0.3035, 0.188]], "relaxed_in": "r²SCAN", "starting_structure": "a measured one from the Crystallography Open Database"}, "values": {"mean_linear_expansion_at_300_K_1e-6_per_K": null}, "measured": ["The measured bulk modulus is 104.3 GPa, near 0 K, by resonant ultrasound spectroscopy (quoted by Weck et al., 2017).", "The measured heat capacity is 18.82 J/(K·mol of atoms), at 298 K, by calorimetry (quoted by Weck et al., 2017).", "The measured linear thermal expansion is −9.21 × 10⁻⁶/K, at 302 K, by differentiating measured lattice constants (assessed by Stepanov, arXiv:physics/0207054, 2002).", "The measured Grüneisen parameter is −1.2, at room temperature, from the bulk modulus, on a single crystal (Drymiotis et al., Physical Review Letters, 2004)."], "ground_state": {"method": "r²SCAN", "program": "dft", "energy_above_hull_meV_per_atom": 47, "magnetic_order": "none"}, "notes_on_the_results": {"notes": ["The expansion isn't settled, since at the few wavevectors that were calculated some modes change so steeply with strain that by 300 K the terms which this first-order theory leaves out are large. The mode most at fault lies at 40 cm⁻¹, with 51% of its kinetic energy on W, and has a Grüneisen parameter of −17.4. Taken at face value it gives a mean linear coefficient of −8.4 × 10⁻⁶/K. The numbers that follow may be far off, and aren't counted as results. The phonons are frozen waves at one special wavevector, in a supercell of 88 atoms, with the crystal pulled and pushed by up to 0.8%. The wavevectors were chosen from the lattice alone, since none of the learned potentials could guide the choice.", "At 300 K the mean linear coefficient is −8.4 × 10⁻⁶/K. The mean coefficient is −8.4 at 100 K, −8.7 at 200 K, −8.1 at 400 K, −7.8 at 500 K, −7.6 at 700 K, −7.4 at 1000 K and −7.3 at 1300 K, and averages −7.7 from 300 to 1000 K. The modes and the stiffness are kept as at 0 K, so above 300 K a real crystal's coefficient usually rises further than these do.", "At 300 K the coefficient is the mean Grüneisen parameter, −1.44, times the heat capacity, 1.74 J/(K cm³), over three times the bulk modulus, 99.5 GPa by Reuss's bound, all at the volume that zero-point motion gives at 0 K. The first two multiply to the thermal pressure coefficient, by which the pressure rises at fixed volume: −2.51 MPa/K. The full quasi-harmonic approximation, which lets the crystal soften as it swells, gives −10.0 × 10⁻⁶/K, which differs by over 15%, and so isn't counted as a result. In our test on alkali halides it was 30 to 60% above measurement in PBEsol, and 10 to 25% in r²SCAN, while the first-order value was within 10% in both.", "The lowest third of the modes, at 105 cm⁻¹ on average and with 56% of their kinetic energy on O, have a Grüneisen parameter of −3.69, and add −9.4 × 10⁻⁶/K to the mean coefficient. For the middle third (280 cm⁻¹, 72% on O) those are 0.00 and 0.0, and for the highest (752 cm⁻¹, 91% on O) 0.89 and 0.9. Each parameter may be off by 0.4 or more.", "Modes with a negative Grüneisen parameter, which stiffen as the crystal swells, take 10.4 × 10⁻⁶/K from the mean coefficient, which is more than the rest adds. They lie at 82 cm⁻¹ on average, with 53% of their kinetic energy on O.", "Zero-point motion changes the static crystal's volume by +0.22%, and warming to 300 K by a further −0.68%, which makes 17.67 Å³ per atom. That takes the bulk modulus from the static crystal's 100.3 GPa to 102.1. The heat capacity at 300 K is 18.6 J/(K·mol of atoms) at constant volume, and 18.8 at constant pressure.", "In DFT the crystal passes our test of stability at the wavevectors that give these numbers, at the volume that it has at rest. But in the learned potentials PET-OMAD, PET-MAD and PET-OMat, which relax the structure in place of DFT, the crystal has imaginary modes of 21i and 30i cm⁻¹ at rest or under a slight strain in PET-OMAD and PET-MAD, and has modes that are very soft or change very steeply with strain in PET-OMat. None of the distortions that DFT tried, frozen in with nothing relaxed, lowers its energy noticeably. If it has a very soft mode after all, so few wavevectors miss what that adds. Left out are defects, melting and other changes of phase, and any anharmonicity beyond the modes' shift with strain.", "A separate calculation of its harmonic spectrum, by frozen waves, found no imaginary mode at its own wavevectors.", "The remaining notes are on the crystal's structure and ground state.", "Another structure of this formula, one built by analogy with a form of ZrMo₂O₈, in space group C2/m, lies 5 meV per atom below the crystal."]}, "run_times": {"this_property": ["The learned potential PET-OMAD, relaxation, and quasi-harmonic phonons in supercells (44-atom unit cell): 2.4 min on 16 vCPUs (AMD EPYC).", "The learned potential PET-MAD, relaxation, and quasi-harmonic phonons in supercells (44-atom unit cell): 5.2 min on 16 vCPUs (AMD EPYC).", "The learned potential PET-OMat, relaxation, and quasi-harmonic phonons in supercells (44-atom unit cell): 3.3 min on 16 vCPUs (AMD EPYC).", "The learned potential PET-MAD, search for soft phonons and shears in small supercells, with nothing relaxed (44-atom unit cell, 4 irreducible q-points): 90 s on 4 vCPUs (AMD EPYC).", "The learned potential PET-OMat, search for soft phonons and shears in small supercells, with nothing relaxed (44-atom unit cell, 4 irreducible q-points): 88 s on 4 vCPUs (AMD EPYC).", "r²SCAN single point, 30 runs: from 38 s (88 atoms, 2×2×2 k-mesh) to 3.4 min (88 atoms, 8 k-points) on 16 vCPUs, summing to 59 min.", "r²SCAN single point, 28 runs (44 atoms, 32 k-points): 62 s to 2.2 min each on 4 vCPUs, summing to 41 min.", "Together these used 21 vCPU-hours."]}}